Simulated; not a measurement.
{"formula": "ScCu", "space_group": "Pm-3m", "property": "relaxed structure and ground state", "method": {"name": "PBE", "program": "VASP 6.6.1", "in_general": "The crystal is relaxed with density functional theory in VASP, a plane-wave PAW code, using PBE, a GGA functional, with spin. DFT starts from a learned potential's guess (PET-MAD or PET-OMat) where that lies near the starting structure, and from the starting structure too where the guess goes far. A few collinear magnetic orders are tried wherever a moment survives, and the relaxation keeps the starting symmetry unless such an order lowers it. All this is at 0 K, for perfectly ordered crystals, without zero-point energy, spin–orbit coupling, a Hubbard U or long-range dispersion forces. VASP gives the energies, forces and stresses, and our own optimiser moves the atoms and the cell, with the stress corrected for the finite cutoff."}, "values": {"volume_Å3_per_atom": 17.31, "density_g_per_cm3": 5.2, "formation_energy_eV_per_atom": -0.286, "band_gap_eV": 0.0, "magnetic_order": "none"}, "structure": {"cell": {"a": 3.259}, "sites": [["Sc", "1a", 0, 0, 0], ["Cu", "1b", 0.5, 0.5, 0.5]], "relaxed_in": "PBE", "starting_structure": "a measured one from the Crystallography Open Database", "before_relaxation": {"space_group": "Pm-3m", "cell": {"a": 3.256}, "sites": [["Sc", "1a", 0, 0, 0], ["Cu", "1b", 0.5, 0.5, 0.5]]}}, "measured": ["Measured at an unlisted temperature: a = 3.256 Å (Transactions of the Metallurgical Society of AIME 224, 1082, 1962; COD 1523972). The relaxed volume is 0.3% larger."], "notes_on_the_results": {"notes": ["Relaxed ScCu: space group Pm-3m, 2 atoms in the primitive cell, 17.31 Å³ per atom, 5.20 g/cm³", "Neighbours: Sc has 8 Cu at 2.82 Å and 6 Sc at 3.26 Å. Cu has 8 Sc at 2.82 Å and 6 Cu at 3.26 Å.", "Formation energy: −0.286 eV per atom, from hcp Sc (space group P6_3/mmc) and fcc Cu (space group Fm-3m).", "Magnetism: no moments. No lower state came from starting with parallel spins.", "Band gap (PBE): none, so it is a metal. The density of states at the Fermi level, averaged over about 0.1 eV, is 0.66 per eV per atom."]}, "run_times": {"this_calculation": ["VASP, PBE single point, 3 runs (2 atoms, light settings): from 8 s (1,024 k-points) to 13 s (1,024 k-points, spin-polarised) on 16 vCPUs, summing to 33 s.", "The learned potential PET-OMat, finite-difference Hessian to precondition DFT's relaxation, 2 runs (2 atoms): 7 s each on 4 vCPUs (Intel Xeon).", "VASP, PBE relaxation, 2 runs (2 atoms, 2 steps): 16 s (1,372 k-points) and 18 s (3,456 k-points) on 16 vCPUs.", "VASP, PBE single point with band energies (2 atoms, 1,372 k-points, bands at 140 k-points): 14 s on 16 vCPUs (AMD EPYC).", "Together these used 23 vCPU-minutes."]}}